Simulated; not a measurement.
{"formula": "Ba2Pt6SnSi", "space_group": "C2/m", "property": "Bader charges", "method": {"name": "r²SCAN, with Bader's analysis of the density", "program": "our DFT code", "known_error": "In our tests on over 100 crystals, our DFT code's and VASP's mean charges of an element differed by 0.01 e in the median, and by about 0.3 e at most, in perchlorates, where our DFT code's match a calculation with all the electrons."}, "notes": ["Sites are numbered by element in the order of the structure's list, and are given only where an element's atoms differ by 0.05 e or more.", "A Bader charge is not an oxidation state: in a salt it's usually smaller, and in an alloy it also counts how the atoms share the space.", "Our own script averages the atoms' charges, and gives any maximum of the density on a bond between two like atoms of a non-metal or metalloid to those atoms.", "Electrons between the atoms, as in an electride, count as an atom's unless the density has a maximum there.", "The values leave out spin–orbit coupling."], "structure": {"cell": {"a": 12.2, "b": 5.699, "c": 8.31, "beta": 128.84}, "sites": [["Ba", "4i", 0.252, 0, 0.8132], ["Pt", "4i", 0.2547, 0, 0.3706], ["Pt", "8j", 0.0368, 0.2497, 0.3031], ["Sn", "2a", 0, 0, 0], ["Si", "2d", 0, 0.5, 0.5]], "relaxed_in": "r²SCAN", "starting_structure": "a calculated one from the Alexandria database"}, "values": {"mean_charges_e": {"Ba": 1.39, "Pt": -0.79, "Sn": 0.66, "Si": 1.32}, "charges_of_unlike_sites_e": {"Pt1": -0.71, "Pt2": -0.83}, "mean_basin_volumes_Å3": {"Ba": 25.6, "Pt": 23.9, "Sn": 19.9, "Si": 10.4}}, "ground_state": {"method": "r²SCAN", "program": "our DFT code", "energy_above_hull_meV_per_atom": 36, "magnetic_order": "none"}, "run_times": {"this_property": ["Our DFT code, r²SCAN single point with Bader charges (10 atoms, 400 k-points): 20 s on 16 vCPUs (AMD EPYC)."]}}